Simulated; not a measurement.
{"formula": "C4H8N2O6U", "space_group": "C2/c", "property": "electronic permittivity and Born charges", "method": {"name": "HSE06 perturbation theory, with the ions held, on the structure from r²SCAN+rVV10", "program": "dft", "known_error": "In our tests of HSE06 on 19 crystals without moments, the electronic permittivity was typically 2% from the measured one, and at worst 35% too low, but no tested crystal was molecular or hydrogen-bonded or had Pa or a heavier actinide."}, "notes": ["The indices and the reflectance, at normal incidence, hold well below the gap and above the vibrations, and the polarisability is by Clausius and Mossotti's relation. A single permittivity is a mean over directions, and the single index and the reflectance follow from the mean electronic permittivity. The principal indices are listed lowest first, and the birefringence is their spread.", "Tensors have x along a and y in the plane of a and b, and a Born tensor is that of the atom at its site's listed position, with a row for each direction of the field. An element's sites are numbered in the structure's order.", "The structure's stability wasn't tested in HSE06.", "The values leave out spin–orbit coupling.", "The remaining notes are on the crystal's structure and ground state.", "The gap in r²SCAN+rVV10 is typically 20 to 30% too narrow, by our tests.", "With spin–orbit coupling a gap in r²SCAN+rVV10 is usually too narrow, so it needn't be nearer the real one than the gap without."], "values": {"electronic_permittivity": 2.84, "refractive_index": 1.69, "principal_refractive_indices": [1.57, 1.694, 1.786], "birefringence": 0.216, "reflectance_below_the_gap": 0.065, "electronic_polarisability_Å3_per_formula_unit": 18.5, "electronic_permittivity_tensor": [[3.1, 0, -0.14], [0, 2.47, 0], [-0.14, 0, 2.96]], "born_charges_e": [{"site": "N", "mean": -0.44, "tensor": [[0.41, 0.17, 0.47], [-0.05, -0.43, -0.24], [0.1, -0.42, -1.3]]}, {"site": "H1", "mean": 0.1, "tensor": [[0.09, 0.01, -0.03], [-0.04, 0.19, 0.04], [0.03, 0.04, 0.01]]}, {"site": "H2", "mean": 0.11, "tensor": [[0.06, 0, -0.02], [0.01, 0.11, 0.05], [0.01, 0.06, 0.15]]}, {"site": "H3", "mean": 0.13, "tensor": [[0.11, 0.08, -0.09], [0.12, 0.19, 0], [-0.03, 0.04, 0.09]]}, {"site": "H4", "mean": 0.54, "tensor": [[0.2, 0.09, -0.25], [0.08, 0.51, 0.05], [-0.17, 0.09, 0.92]]}, {"site": "U", "mean": 5.02, "tensor": [[4.75, 0.54, -0.04], [0.64, 4.89, 0.06], [0.09, -0.21, 5.42]]}, {"site": "C1", "mean": -0.22, "tensor": [[-0.44, 0.08, 0.14], [0.07, -0.09, -0.03], [-0.05, 0.04, -0.13]]}, {"site": "C2", "mean": 1.34, "tensor": [[1.2, 0.07, -0.24], [-0.06, 0.68, -0.77], [0.14, -1.07, 2.15]]}, {"site": "O1", "mean": -1.31, "tensor": [[-0.86, -0.61, 0.02], [-0.52, -2.31, -0.02], [0.04, 0.04, -0.76]]}, {"site": "O2", "mean": -1.29, "tensor": [[-1.7, -0.13, 0.1], [0.2, -0.42, -0.08], [0.76, -0.06, -1.75]]}, {"site": "O3", "mean": -1.47, "tensor": [[-1.43, -0.35, -0.09], [0.09, -0.88, 0.39], [-0.86, 0.44, -2.09]]}]}, "structure": {"cell": {"a": 12.779, "b": 7.357, "c": 8.92, "beta": 103.95}, "sites": [["N", "8f", 0.2018, 0.0314, 0.3039], ["H", "8f", 0.0961, 0.5447, 0.1735], ["H", "8f", 0.1006, 0.3555, 0.2988], ["H", "8f", 0.1225, 0.4225, 0.8762], ["H", "8f", 0.241, 0.0939, 0.4037], ["U", "4a", 0, 0, 0], ["C", "8f", 0.1362, 0.4875, 0.2852], ["C", "8f", 0.2461, 0.0336, 0.6975], ["O", "8f", 0.0384, 0.2332, 1.0065], ["O", "8f", 0.0935, 0.0208, 0.2826], ["O", "8f", 0.1849, 0.1098, 0.5799]], "relaxed_in": "r²SCAN+rVV10", "starting_structure": "a measured one from the Crystallography Open Database"}, "ground_state": {"method": "r²SCAN+rVV10", "program": "dft", "energy_above_hull_meV_per_atom": 283, "magnetic_order": "none"}, "run_times": {"this_property": ["HSE06 single point (42 atoms, 15 k-points): 2.3 min on 16 vCPUs (Intel Xeon).", "HSE06 DFPT permittivity and Born charges with their ground state (42 atoms, 15 k-points): 7.3 min on 32 vCPUs (Intel Xeon).", "Together these used 4.5 vCPU-hours."]}}